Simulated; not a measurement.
{"formula": "CoAuTe2", "space_group": "R-3m", "property": "electric field gradients and quadrupole couplings", "method": {"name": "r²SCAN", "program": "dft", "known_error": "These runs use the DFT code's usual PAW data, as the ground state did."}, "notes": ["The gradients are for atoms at rest. Vzz is the tensor's principal value of largest size. A coupling is the size of eQVzz/h, for the isotope's tabulated quadrupole moment Q (Stone, IAEA, INDC(NDS)-0833, 2021).", "Spin–orbit coupling is left out, which can move the gradients at and beside Au and Te. In our tests it moved some heavy elements' by next to nothing, and Bi's in Bi₂Se₃ by over half.", "The gradients are those of the magnetic state, whose order, uneven filling of the orbitals or slight distortion can give a site a gradient or an asymmetry that the structure's symmetry forbids. Where it makes a site's atoms differ, the largest is given. An NQR line leaves out the hyperfine field of that order, which would split it."], "caution": "Some of these results are doubtful; see the notes after them.", "values": {"sites": {"Co": {"Vzz_1e21_V_per_m2": 4.67, "asymmetry": 0.0, "isotope": "59Co", "quadrupole_coupling_size_MHz": 47.4, "highest_NQR_line_MHz": 10.2}, "Au": {"Vzz_1e21_V_per_m2": -40.8, "asymmetry": 0.0, "Vzz_axis": "along c (towards a neighbouring Te)", "isotope": "197Au", "quadrupole_coupling_size_MHz": 540, "highest_NQR_line_MHz": 270}, "Te": {"Vzz_1e21_V_per_m2": 10.8, "asymmetry": 0.0}}}, "structure": {"cell": {"a": 3.817, "c": 23.306}, "sites": [["Co", "3a", 0, 0, 0], ["Au", "3b", 0, 0, 0.5], ["Te", "6c", 0, 0, 0.3886]], "relaxed_in": "r²SCAN", "starting_structure": "a calculated one from the Alexandria database"}, "ground_state": {"method": "r²SCAN", "program": "dft", "energy_above_hull_meV_per_atom": 69, "magnetic_order": "ferromagnetic", "kind_of_order_is_decided_in_this_method": false}, "notes_on_the_results": {"notes": ["By Löwdin's projections in the DFT code, Au's d orbitals hold 9.77 electrons, and dxy + dx²−y² − (dxz + dyz)/2 − dz² is +0.17, with z along the axis of Vzz. These counts move charge from anions to cations, so they compare only between sites with like neighbours, and to about 0.03 electron. A positive imbalance makes Vzz more positive, but uneven p orbitals, which aren't counted, often outweigh it.", "The gradient at Au is less sure than the known error says. Those of linear gold(I) were 11 to 38% too small, and those of square-planar gold(III) up to 1.9 mm/s off, most of all where the measured one is near zero.", "At Co and Te, a coarser mesh of k-points may change the gradient by up to a quarter, or by 0.04 × 10²¹ V/m² where it is small.", "The remaining notes are on the crystal's structure and ground state.", "DFT often gives a metal weak moments that the real one lacks, so this one's may not be real."]}, "run_times": {"this_property": ["r²SCAN single point with electric field gradients (4 atoms, 10,800 k-points, spin-polarised): 76 s on 16 vCPUs (Intel Xeon).", "r²SCAN single point with electric field gradients on a coarser k-mesh as a check (4 atoms, 4,624 k-points, spin-polarised): 42 s on 16 vCPUs (Intel Xeon).", "r²SCAN single point (4 atoms, 2,700 k-points, spin-polarised): 48 s on 16 vCPUs (AMD EPYC).", "Together these used 44 vCPU-minutes."]}}